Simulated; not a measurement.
{"formula": "Na2Mn2VSe6", "space_group": "C2/m", "property": "plasma frequency and Fermi velocity", "method": {"name": "r²SCAN", "program": "Our DFT code and BoltzTraP2 26.3.1", "known_error": "In our tests on 28 metals, its plasma frequencies missed the measured ones by 13% in the median and were mostly too high, most of all in the magnets Fe and FeSn, at 1.7 and 2.6 times the measured."}, "notes": ["BoltzTraP2 interpolated the bands from 1791 irreducible k-points. The sums over the Fermi surface are at 300 K, without spin–orbit coupling. The plasma frequency is Drude's, unscreened. All electrons are taken to have one mean free path λ, which isn't calculated. Correlations that make electrons heavier are left out.", "These are the figures of the magnetic order that is given, and can change much with that order.", "The remaining notes are on the crystal's structure and ground state.", "r²SCAN can give a metal moments that are too large, or that the real one lacks, and can choose the wrong order."], "caution": "Some of these results are doubtful; see the notes after them.", "values": {"plasma_frequency_eV": 0.64, "rms_fermi_velocity_1e5_m_per_s": 1.66, "resistivity_times_mean_free_path_1e-16_ohm_m2": 234, "lowest_plasma_frequency_eV": 0.16, "highest_plasma_frequency_eV": 0.87, "resistivity_times_mean_free_path_along_best_axis_1e-16_ohm_m2": 137, "resistivity_times_mean_free_path_along_worst_axis_1e-16_ohm_m2": null, "spin_polarisation_of_current_percent": 100}, "structure": {"cell": {"a": 6.461, "b": 11.085, "c": 7.245, "beta": 107.67}, "sites": [["Na", "4g", 0, 0.167, 0], ["Mn", "4h", 0, 0.333, 0.5], ["V", "2c", 0, 0, 0.5], ["Se", "4i", 0.2696, 0, 0.2987], ["Se", "8j", 0.2346, 0.1683, 0.7]], "relaxed_in": "r²SCAN", "starting_structure": "a calculated one from the Alexandria database"}, "ground_state": {"method": "r²SCAN", "program": "our DFT code", "energy_above_hull_meV_per_atom": 0, "magnetic_order": "ferromagnetic", "kind_of_order_is_decided_in_this_method": false}, "repeats": [{"of": "a sum over the Fermi surface", "report": ["Where the record gives no value, any figure that this repeat has for it isn't a value either.", "Fermi surface at 300 K, on the structure that our DFT code relaxed, by BoltzTraP2 on VASP's bands in r²SCAN without spin–orbit coupling.", "The plasma frequency is 0.86 eV along b, 0.64 at 2° from a and 0.16 at 2° from the normal to the ab plane, with a root mean square of 0.62. The root-mean-square velocity is 1.64 × 10⁵ m/s.", "With one mean free path for all electrons, the resistivity times that path is 140 × 10⁻¹⁶ Ω m² along b, 203 at 2° from a and 2800 at 2° from the normal to the ab plane, with a harmonic mean of 241. In a table or target, no product counts as more than 999. A larger product is only rough, and the k-mesh's noise can make it far too low.", "The mean plasma frequency is 0.62 eV for the majority spin and 0.00 eV for the minority spin, which add in squares. In this sum the two have 0.13 and 0.00 states per eV and atom. With one relaxation time, the current's spin polarisation is 100%, in favour of the majority spin.", "Each run chooses its own uniform k-mesh, which here has 2,352 points, so part of any difference from another run may be the mesh's.", "A plasma frequency under 0.2 eV may be mostly the k-mesh's noise."], "run_times": {"this_calculation": ["BoltzTraP2, band interpolation and Boltzmann transport, 3 runs (11 atoms, 10 bands): from 3 s (88 irreducible k-points) to 4 s (639 irreducible k-points) on 4 vCPUs, summing to 11 s."]}}], "notes_on_the_results": {"notes": ["The plasma frequency is 0.87 eV along b, 0.66 at 2° from a and 0.16 at 2° from the normal to the ab plane, with a root mean square of 0.64.", "The resistivity times λ is 137 × 10⁻¹⁶ Ω m² along b, 194 at 2° from a and 2900 at 2° from the normal to the ab plane, with a harmonic mean of 234. A product of over 999 isn't given as a value, since it is only rough, and the k-mesh's noise can make it far too low.", "The mean plasma frequency is 0.64 eV for the majority spin and 0.00 eV for the minority spin, which add in squares. In these sums the two spins have 0.13 and 0.00 states per eV and atom. With one relaxation time, the current's spin polarisation is 100%, in favour of the majority spin.", "A plasma frequency under 0.2 eV may be mostly the k-mesh's noise.", "In this method it has few carriers, whose number rests on a slight overlap of the bands, so these figures are only rough.", "The remaining notes are on the crystal's structure and ground state.", "The magnetic order is undecided, since the lowest states are too close to rank with confidence.", "The ground state's bands, in r²SCAN, touch or overlap only slightly, and that functional can close a real gap."]}, "run_times": {"this_property": ["Our DFT code, r²SCAN single point with band energies, 9 runs (11 atoms, 384 k-points, spin-polarised): from 42 s (bands at 251 k-points) to 2.3 min (bands at 320 k-points) on 16 vCPUs, summing to 12 min.", "BoltzTraP2, band interpolation and Boltzmann transport, 4 runs (11 atoms, 10 bands): from 3 s (88 irreducible k-points) to 13 s (1,791 irreducible k-points) on 4 vCPUs (AMD EPYC), summing to 23 s.", "Together these used 3.3 vCPU-hours."]}}